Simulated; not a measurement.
{"formula": "Rb2Mg3ScF12", "space_group": "R-3m", "property": "orbital make-up of the electronic states", "method": {"name": "r²SCAN, with Löwdin's projections of the states", "program": "our DFT code", "known_error": "In our tests on 61 crystals, our DFT code and VASP agreed within 0.05 eV on a centre and 1 point on a share nine times in ten, but another choice of orbitals often changes a share by 10 to 60% of itself, and typically moves a centre by 0.1 eV, or by 0.3 for an early metal's d and 0.7 for a metal's p."}, "notes": ["Our DFT code projects the states on free atoms' orbitals, made orthogonal by Löwdin's method, and our own script averages over energy, so counts and shares are approximate.", "A shell's centre is the mean energy of the middle 80% of its filled states, over all its element's atoms, and its marks are the means around their 10% and 90% points. Its count includes its share of the bonds, so a formally empty shell has one too.", "What a shell has below the lowest energy that is counted, as in the 2s bands of N, O and F, is left out, so its count can be short.", "Energies are from the Fermi level, and states are counted down to −12 eV, or −17 for Rb 4p. A shell may have gaps between its marks, so its centre is a mean and needn't be a level. Weight in a distant band can pull a mark far out, and the centre too.", "Densities of states are of both spins, and are converged to about 5%, except beside narrow peaks and in dips. Those at the Fermi level are averaged over about 0.1 eV, so beside a steep edge they take in its tail.", "The empty d shell of Rb isn't projected on, though those of Ca, Sr and Ba are. So the other atoms' figures take in part of that weight, and can read up to about a fifth higher than they would beside one of those three.", "Most metals' empty p shells aren't projected on, so their neighbours' counts and shares take in part of that weight.", "The d shell of Sc is wide enough to take in part of the neighbours' states, so its weight in the filled states and at the Fermi level can be too high.", "These states are calculated without spin–orbit coupling, which would split Rb 4p.", "The remaining notes are on the crystal's structure and ground state.", "r²SCAN can give a metal moments that are too large, or that the real one lacks, and can choose the wrong order."], "caution": "The crystal's structure or ground state is in some doubt; see the notes after the results.", "values": {"filled_shells": {"Rb 4p": {"electrons_per_atom": 6.0, "centre_eV": -7.25, "lower_mark_eV": -7.3, "upper_mark_eV": -7.2}, "Sc 3d": {"electrons_per_atom": 1.0, "centre_eV": -2.13, "lower_mark_eV": -2.8, "upper_mark_eV": -1.1}, "F 2p": {"electrons_per_atom": 5.7, "centre_eV": -1.34, "lower_mark_eV": -2.6, "upper_mark_eV": -0.4}}, "states_at_the_fermi_level_per_eV_per_atom": 0.47, "mean_states_per_eV_per_atom_in_ranges_from_the_fermi_level": {"−1.5 to 0 eV": 1.5, "−0.3 to 0 eV": 0.43, "0 to 0.3 eV": 0.19, "0 to 1.5 eV": 0.038}, "shares_at_the_fermi_level_percent": {"F 2p": 99}, "states_at_the_fermi_level_per_eV_per_atom_of_its_element": {"Sc 3d": 0.01, "F 2p": 0.7}}, "structure": {"cell": {"a": 7.286, "c": 18.214}, "sites": [["Rb", "6c", 0, 0, 0.3803], ["Mg", "9d", 0.5, 0, 0.5], ["Sc", "3a", 0, 0, 0], ["F", "18h", 0.13, 0.87, 0.1883], ["F", "18h", 0.1328, 0.8672, 0.9393]], "relaxed_in": "r²SCAN", "starting_structure": "a calculated one from the Alexandria database"}, "ground_state": {"method": "r²SCAN", "program": "our DFT code", "energy_above_hull_meV_per_atom": 59, "magnetic_order": "ferromagnetic", "kind_of_order_is_decided_in_this_method": false}, "notes_on_the_results": {"notes": ["Within 1.5 eV of the Fermi level the density of states, per eV and atom and averaged over about 0.1 eV, is highest (2.50) at −0.70 eV. It stays above half of that from −1.38 to −0.33 eV. Within 1.5 eV of the Fermi level it is lowest (0.000) at the upper end of that range.", "The remaining notes are on the crystal's structure and ground state.", "The magnetic order is undecided, since a rougher run with opposed spins, which are slight within the atomic spheres, ended near or below parallel spins and wasn't followed up.", "The ground state's Fermi level lies about 0.1 eV below a gap of about 7.3 eV, with 1 hole between them for every 18 atoms. The crystal's carriers and moments are those of holes in its anions' p bands. A functional without exact exchange spreads such holes too far, and so can a hybrid on the same symmetric structure. A real crystal would probably trap them, on single anions or in bonds between two, and not be a magnetic metal."]}, "run_times": {"this_property": ["Our DFT code, r²SCAN single point with density of states (18 atoms, 6×6×6 k-mesh, 11×11×11 k-mesh for the density of states, spin-polarised): 37 s on 16 vCPUs (AMD EPYC)."]}}